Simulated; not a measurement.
{"formula": "Ti3Te4", "space_group": "C2/m", "property": "magnetic ground state among collinear orders", "method": {"name": "r²SCAN+rVV10", "program": "dft", "known_error": "On metals with no moment on V to Ni or in an f shell in our tests, it told rightly whether a magnet has a net moment or is an antiferromagnet in 4 of 7, gave moments to 7 of 18 that have no magnetic order, and made weak magnets' moments several times too large."}, "notes": ["The moments are spins alone, and a site's is that within a sphere whose radius is about 0.4 of its atom's shortest bond.", "A label such as Ti1 counts that element's sites, in the structure's order.", "The values with spin–orbit coupling rest on a further run, with no atom moved and the spins started along c. All the others leave it out.", "r²SCAN+rVV10 can give a metal moments that are too large, or that the real one lacks, and can choose the wrong order."], "caution": "Some of these results are doubtful; see the notes after them.", "structure": {"cell": {"a": 14.508, "b": 3.856, "c": 6.979, "beta": 117.91}, "sites": [["Ti", "2a", 0, 0, 0], ["Ti", "4i", 0.2506, 0, 0.2981], ["Te", "4i", 0.1092, 0, 0.4517], ["Te", "4i", 0.3634, 0, 0.0308]], "relaxed_in": "r²SCAN+rVV10", "starting_structure": "a calculated one from the Materials Project"}, "values": {"magnetic_order": "ferrimagnetic", "kind_of_order_is_decided_in_this_method": true, "net_moment_μB_per_formula_unit": 0.32, "magnetisation_T": 0.022, "site_moments_μB": {"Ti1": -1.07, "Ti2": 0.68}, "spin_polarisation_at_fermi_level_percent": -25, "with_spin_orbit": {"sizes_of_spin_moments_μB": {"Ti": {"from": 0.76, "to": 0.96}}, "net_spin_moment_μB_per_formula_unit": 0.67}, "without_it_on_the_same_k_points": {"sizes_of_spin_moments_μB": {"Ti": {"from": 0.66, "to": 1.07}}, "net_spin_moment_μB_per_formula_unit": 0.29}, "list_of_orders": [{"order": "the ground state's order (spins opposed in all of the Ti1–Ti2 pairs at 3.23 Å, none of the Ti2–Ti2 pairs at 3.42 Å, none at 4.58 Å, all of the Ti1–Ti2 pairs at 5.31 Å and none of the Ti2–Ti2 pairs at 6.42 Å)", "energy_meV_per_magnetic_atom": 0}, {"order": "spins opposed in all of the Ti1–Ti2 pairs at 3.23 Å, none of the Ti2–Ti2 pairs at 3.42 Å, all at 4.58 Å, none of the Ti1–Ti2 pairs at 5.31 Å and all of the Ti2–Ti2 pairs at 6.42 Å", "energy_meV_per_magnetic_atom": 5.3}, {"order": "spins opposed in all of the Ti1–Ti2 pairs at 3.23 Å, half of the Ti2–Ti2 pairs at 3.42 Å, half at 4.58 Å, half of the Ti1–Ti2 pairs at 5.31 Å and none of the Ti2–Ti2 pairs at 6.42 Å", "energy_meV_per_magnetic_atom": 22}]}, "ground_state": {"method": "r²SCAN+rVV10", "program": "dft", "energy_above_hull_meV_per_atom": 0}, "notes_on_the_results": {"notes": ["By their coarse meshes of k-points, the list's energies can be several meV off.", "The polarisation is averaged over about 0.1 eV, and is negative since it favours the minority spin.", "Spins are opposed in all of the Ti1–Ti2 pairs at 3.23 Å and in none of the Ti2–Ti2 pairs at 3.42 Å.", "This is the lowest state found from 14 collinear starts. The list's distances and energies, per Ti, are from rougher runs with fewer k-points, on the structure relaxed from parallel spins. Some spins of a parallel start turned over by themselves, so there is no relaxed parallel state to compare with. The list leaves out further states, from +22 up.", "Spin–orbit coupling takes the ground state's density of states at the Fermi level from 0.54 to 0.69 per eV per atom."]}}